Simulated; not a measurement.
{"formula": "CoMn2O4", "space_group": "P1", "property": "electric field gradients and quadrupole couplings", "method": {"name": "r²SCAN+U (U = 2.3 eV on Co and 1.7 eV on Mn)", "program": "dft", "known_error": "In our tests on 74 crystals, none a known magnet or with a U, 83 quadrupole couplings lay typically 10% from the measured ones, but small ones can be far off, and in four salts with nearly degenerate d orbitals Fe's Mössbauer splittings were mostly 1.6 to 3 times too large."}, "notes": ["The gradients are for atoms at rest. Vzz is the tensor's principal value of largest size. A coupling is the size of eQVzz/h, for the isotope's tabulated quadrupole moment Q (Stone, IAEA, INDC(NDS)-0833, 2021). A site's number counts its element's sites in the structure's order.", "The gradients are those of the magnetic state, whose order, uneven filling of the orbitals or slight distortion can give a site a gradient or an asymmetry that the structure's symmetry forbids. Where it makes a site's atoms differ, the largest is given. An NQR line leaves out the hyperfine field of that order, which would split it.", "The remaining notes are on the crystal's structure and ground state.", "In our tests on oxides, the gap in r²SCAN with a U missed measured ones by 0.5 eV on average, and was about as often too wide as too narrow.", "r²SCAN+U can choose the wrong magnetic order, or give one to a crystal that really has none."], "caution": "Some of these results are doubtful; see the notes after them.", "structure": {"cell": {"a": 6.17, "b": 6.175, "c": 8.097, "alpha": 90.05, "beta": 89.9, "gamma": 82.02}, "sites": [["Co", "1a", 0, 0, 0], ["Co", "1a", 0.0002, 0.4991, 0.2494], ["Co", "1a", 0.5017, 0.4995, 0.5024], ["Co", "1a", 0.752, 0.4966, 0.8781], ["Mn", "1a", 0.2486, -0.0002, 0.3741], ["Mn", "1a", 0.2498, 0.5031, 0.8789], ["Mn", "1a", 0.5014, -0.0014, 0.7525], ["Mn", "1a", 0.5035, 0.748, 0.127], ["Mn", "1a", 0.503, 0.2511, 0.1263], ["Mn", "1a", 0.7518, -0.0006, 0.3748], ["Mn", "1a", 1.0014, 0.7459, 0.6247], ["Mn", "1a", 0.9976, 0.2495, 0.6264], ["O", "1a", 0.0074, 0.2334, 0.3868], ["O", "1a", 0.2284, 0.0053, 0.6116], ["O", "1a", 0.2341, 0.5062, 0.6394], ["O", "1a", 0.2683, 0.4931, 0.1158], ["O", "1a", 0.2686, 0.9913, 0.1367], ["O", "1a", 0.4937, 0.7672, 0.3652], ["O", "1a", 0.5097, 0.7246, 0.8908], ["O", "1a", 0.5091, 0.232, 0.365], ["O", "1a", 0.4984, 0.2744, 0.8912], ["O", "1a", 0.733, 0.005, 0.1366], ["O", "1a", 0.7352, 0.5037, 0.1139], ["O", "1a", 0.7669, 0.4932, 0.6415], ["O", "1a", 0.7734, 0.9936, 0.6113], ["O", "1a", 1.0041, 0.7307, 0.8645], ["O", "1a", 0.9942, 0.7649, 0.386], ["O", "1a", 0.9943, 0.2676, 0.8653]], "relaxed_in": "r²SCAN+U (U = 2.3 eV on Co and 1.7 eV on Mn)", "starting_structure": "a calculated one from the Alexandria database"}, "values": {"sites": {"Co1": {"Vzz_1e21_V_per_m2": -1.92, "asymmetry": 0.3, "Vzz_axis": "at 48° to its shortest bond (to O)", "isotope": "59Co", "quadrupole_coupling_size_MHz": 19.5, "highest_NQR_line_MHz": 4.15}, "Co2": {"Vzz_1e21_V_per_m2": -1.92, "asymmetry": 0.1, "Vzz_axis": "at 50° to its shortest bond (to O)", "isotope": "59Co", "quadrupole_coupling_size_MHz": 19.5, "highest_NQR_line_MHz": 4.18}, "Co3": {"Vzz_1e21_V_per_m2": -1.59, "asymmetry": 0.65, "Vzz_axis": "at 49° to its shortest bond (to O)", "isotope": "59Co", "quadrupole_coupling_size_MHz": 16.1, "highest_NQR_line_MHz": 3.3}, "Co4": {"Vzz_1e21_V_per_m2": -11.6, "asymmetry": 0.81, "Vzz_axis": "at 66° to its shortest bond (to O)", "isotope": "59Co", "quadrupole_coupling_size_MHz": 118, "highest_NQR_line_MHz": 23.5}, "Mn1": {"Vzz_1e21_V_per_m2": 1.7, "asymmetry": 0.71, "isotope": "55Mn", "quadrupole_coupling_size_MHz": 13.6, "highest_NQR_line_MHz": 3.76}, "Mn2": {"Vzz_1e21_V_per_m2": 1.93, "asymmetry": 0.6, "isotope": "55Mn", "quadrupole_coupling_size_MHz": 15.4, "highest_NQR_line_MHz": 4.35}, "Mn3": {"Vzz_1e21_V_per_m2": -1.49, "asymmetry": 0.44, "isotope": "55Mn", "quadrupole_coupling_size_MHz": 11.9, "highest_NQR_line_MHz": 3.43}, "Mn4": {"Vzz_1e21_V_per_m2": 2.01, "asymmetry": 0.41, "isotope": "55Mn", "quadrupole_coupling_size_MHz": 16.1, "highest_NQR_line_MHz": 4.68}, "Mn5": {"Vzz_1e21_V_per_m2": 1.71, "asymmetry": 0.72, "isotope": "55Mn", "quadrupole_coupling_size_MHz": 13.6, "highest_NQR_line_MHz": 3.77}, "Mn6": {"Vzz_1e21_V_per_m2": 1.7, "asymmetry": 0.69, "isotope": "55Mn", "quadrupole_coupling_size_MHz": 13.6, "highest_NQR_line_MHz": 3.77}, "Mn7": {"Vzz_1e21_V_per_m2": 2.0, "asymmetry": 0.49, "isotope": "55Mn", "quadrupole_coupling_size_MHz": 16.0, "highest_NQR_line_MHz": 4.6}, "Mn8": {"Vzz_1e21_V_per_m2": 2.12, "asymmetry": 0.44, "isotope": "55Mn", "quadrupole_coupling_size_MHz": 16.9, "highest_NQR_line_MHz": 4.89}, "O1": {"Vzz_1e21_V_per_m2": -3.45, "asymmetry": 0.21, "isotope": "17O", "quadrupole_coupling_size_MHz": 2.14, "highest_NQR_line_MHz": 0.636}, "O2": {"Vzz_1e21_V_per_m2": -2.95, "asymmetry": 0.19, "isotope": "17O", "quadrupole_coupling_size_MHz": 1.83, "highest_NQR_line_MHz": 0.544}, "O3": {"Vzz_1e21_V_per_m2": -3.34, "asymmetry": 0.28, "isotope": "17O", "quadrupole_coupling_size_MHz": 2.07, "highest_NQR_line_MHz": 0.61}, "O4": {"Vzz_1e21_V_per_m2": -3.37, "asymmetry": 0.23, "isotope": "17O", "quadrupole_coupling_size_MHz": 2.08, "highest_NQR_line_MHz": 0.619}, "O5": {"Vzz_1e21_V_per_m2": -3.51, "asymmetry": 0.29, "isotope": "17O", "quadrupole_coupling_size_MHz": 2.17, "highest_NQR_line_MHz": 0.642}, "O6": {"Vzz_1e21_V_per_m2": -3.37, "asymmetry": 0.36, "isotope": "17O", "quadrupole_coupling_size_MHz": 2.09, "highest_NQR_line_MHz": 0.611}, "O7": {"Vzz_1e21_V_per_m2": 4.49, "asymmetry": 0.97, "isotope": "17O", "quadrupole_coupling_size_MHz": 2.78, "highest_NQR_line_MHz": 0.738}, "O8": {"Vzz_1e21_V_per_m2": -3.17, "asymmetry": 0.39, "isotope": "17O", "quadrupole_coupling_size_MHz": 1.96, "highest_NQR_line_MHz": 0.572}, "O9": {"Vzz_1e21_V_per_m2": -2.2, "asymmetry": 0.16, "isotope": "17O", "quadrupole_coupling_size_MHz": 1.36, "highest_NQR_line_MHz": 0.407}, "O10": {"Vzz_1e21_V_per_m2": -3.06, "asymmetry": 0.37, "isotope": "17O", "quadrupole_coupling_size_MHz": 1.89, "highest_NQR_line_MHz": 0.554}, "O11": {"Vzz_1e21_V_per_m2": -4.11, "asymmetry": 0.9, "isotope": "17O", "quadrupole_coupling_size_MHz": 2.55, "highest_NQR_line_MHz": 0.684}, "O12": {"Vzz_1e21_V_per_m2": -4.16, "asymmetry": 0.85, "isotope": "17O", "quadrupole_coupling_size_MHz": 2.57, "highest_NQR_line_MHz": 0.698}, "O13": {"Vzz_1e21_V_per_m2": -2.63, "asymmetry": 0.21, "isotope": "17O", "quadrupole_coupling_size_MHz": 1.63, "highest_NQR_line_MHz": 0.484}, "O14": {"Vzz_1e21_V_per_m2": -2.7, "asymmetry": 0.39, "isotope": "17O", "quadrupole_coupling_size_MHz": 1.67, "highest_NQR_line_MHz": 0.487}, "O15": {"Vzz_1e21_V_per_m2": -3.14, "asymmetry": 0.32, "isotope": "17O", "quadrupole_coupling_size_MHz": 1.94, "highest_NQR_line_MHz": 0.572}, "O16": {"Vzz_1e21_V_per_m2": -4.13, "asymmetry": 0.93, "isotope": "17O", "quadrupole_coupling_size_MHz": 2.56, "highest_NQR_line_MHz": 0.685}}}, "ground_state": {"method": "r²SCAN+U", "program": "dft", "energy_above_hull_meV_per_atom": 29, "magnetic_order": "antiferromagnetic"}, "notes_on_the_results": {"notes": ["By Löwdin's projections, Co1's d orbitals hold 7.23 electrons, and dxy + dx²−y² − (dxz + dyz)/2 − dz² is 0.00, with z along the axis of Vzz; Co2's d orbitals hold 7.23 electrons, and dxy + dx²−y² − (dxz + dyz)/2 − dz² is 0.00, with z along the axis of Vzz; Co4's d orbitals hold 7.13 electrons, and dxy + dx²−y² − (dxz + dyz)/2 − dz² is −0.54, with z along the axis of Vzz. These counts move charge from anions to cations, so they compare only between sites with like neighbours, and to about 0.03 electron. A positive imbalance makes Vzz more positive, but uneven p orbitals, which aren't counted, often outweigh it.", "Where the asymmetry is near 1, Vzz's sign and axis say little.", "The remaining notes are on the crystal's structure and ground state.", "The crystal lies 29 meV per atom above another structure of this formula, one from the Materials Project in space group I4_1/amd.", "The electrons with a U may settle in several states, and this is the lowest that a search found in this cell."]}, "run_times": {"this_property": ["r²SCAN+U single point with electric field gradients (56 atoms, 72 k-points, spin-polarised): 16 min on 16 vCPUs (AMD EPYC).", "r²SCAN+U single point (56 atoms, 72 k-points, spin-polarised): 25 min on 16 vCPUs (Intel Xeon).", "Together these used 11 vCPU-hours."]}}